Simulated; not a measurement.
{"formula": "LaOs4Sb12", "space_group": "Im-3", "property": "electric field gradients and quadrupole couplings", "method": {"name": "r²SCAN", "program": "dft", "known_error": "These runs use's own PAW data, which differ from the ground state's."}, "notes": ["The gradients are for atoms at rest. Vzz is the tensor's principal value of largest size. A coupling is the size of eQVzz/h, for the isotope's tabulated quadrupole moment Q (Stone, IAEA, INDC(NDS)-0833, 2021).", "Spin–orbit coupling is left out, which can move the gradients at and beside Os and Sb. In our tests it moved some heavy elements' by next to nothing, and Bi's in Bi₂Se₃ by over half.", "We haven't compared a gradient at Os with measurement, so the known error doesn't cover it."], "caution": "Some of these results are doubtful; see the notes after them.", "structure": {"cell": {"a": 9.367}, "sites": [["La", "2a", 0, 0, 0], ["Os", "8c", 0.25, 0.25, 0.25], ["Sb", "24g", 0, 0.1571, 0.3404]], "relaxed_in": "r²SCAN", "starting_structure": "a calculated one from the Materials Project"}, "values": {"sites": {"La": {"Vzz_1e21_V_per_m2": 0.0}, "Os": {"Vzz_1e21_V_per_m2": 12.8, "asymmetry": 0.0, "Vzz_axis": "along ⟨111⟩", "isotope": "189Os", "quadrupole_coupling_size_MHz": 266, "highest_NQR_line_MHz": 133}, "Sb": {"Vzz_1e21_V_per_m2": -21.2, "asymmetry": 0.41, "isotope": "121Sb", "quadrupole_coupling_size_MHz": 279, "highest_NQR_line_MHz": 81.0}}}, "measured": ["The measured asymmetry of the field gradient of its Sb atoms is 0.45, at 4.2 K, by nuclear quadrupole resonance, on a powder (Yogi et al., arXiv:cond-mat/0610215, 2006)."], "ground_state": {"method": "r²SCAN", "program": "dft", "energy_above_hull_meV_per_atom": 0, "magnetic_order": "none"}, "notes_on_the_results": {"notes": ["Among the atoms of Os, Vzz lies along 4 different directions.", "By Löwdin's projections in the DFT code, Os's d orbitals hold 7.36 electrons, and dxy + dx²−y² − (dxz + dyz)/2 − dz² is +0.07, with z along the axis of Vzz. These counts move charge from anions to cations, so they compare only between sites with like neighbours, and to about 0.03 electron. A positive imbalance makes Vzz more positive, but uneven p orbitals, which aren't counted, often outweigh it.", "At Sb, a coarser mesh of k-points may change the gradient by up to a quarter, or by 0.04 × 10²¹ V/m² where it is small.", "The remaining notes are on the crystal's structure and ground state.", "The ground state's Fermi level lies about 0.5 eV below a gap of about 0.7 eV, with 1 hole between them for every 17 atoms."]}, "run_times": {"this_property": ["r²SCAN single point with electric field gradients (17 atoms, 8×8×8 k-mesh): 1.8 min on 4 vCPUs (Intel Xeon).", "r²SCAN single point with electric field gradients on a coarser k-mesh as a check (17 atoms, 6×6×6 k-mesh): 82 s on 4 vCPUs (Intel Xeon).", "r²SCAN single point (17 atoms, 6×6×6 k-mesh): 25 s on 4 vCPUs (AMD EPYC).", "Together these used 14 vCPU-minutes."]}}